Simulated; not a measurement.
{"material": "amorphous La₅₃Hf₂₃Zr₁₇Si₇ oxide", "family": "amorphous high-κ oxides", "design": {"base": "La", "second": "Hf", "second_percent": 23, "third": "Si", "third_percent": 7, "fourth": "Zr", "fourth_percent": 17, "nitrogen": 0}, "nominal_atomic_percent": {"Hf": 8.41, "La": 19.38, "O": 63.44, "Si": 2.56, "Zr": 6.22}, "method": "One cell of this glass, which learned potentials quenched from the melt and DFT then relaxed. One cell's values scatter about the glass's. Springs kept the hot anions from pairing. So fast a quench leaves more disorder than a real glass has, and the composition may really crystallise or unmix. VASP then calculated the cells in r²SCAN+rVV10 at one k-point, without spin. A learned potential proposes how the ions follow a strain or a field, and directions in which it slides are pinned. That can leave one cell's modulus a fifth too high. The moduli are Voigt's averages, an upper bound. Neighbours are counted within 1.32 times the cation's usual distance to its three nearest anions, and their means are over the cations. The mean bond length averages each kind of bond's median. The formation energy is from the elements' crystals and molecules, with no correction. The electrons' responses are plain r²SCAN's. The spectrum is of independent electrons on a finer mesh, with the empty bands raised by HSE06's shift. Tauc's line is fitted where α is 30,000 to 200,000 per cm, and no gap is given where it ends well below the cells' lowest transitions. The index is at 633 nm, from ε∞ in a finite field, with that spectrum's dispersion.", "check_against_measurements": {"summary": "Against measurements on dense films and bulk glasses of oxides and oxynitrides, this method's mean error, and its root-mean-square error in a change, were: density 1% low and 5% (45 cases); Young's modulus 18% low and 21% (29 cases); index 1% high and 3% (34 cases); dielectric constant κ 3% low and 37% (76 cases); Tauc gap 13% low and 23% (31 cases, and 1 with no value). Over amorphous materials of all sorts, they were 1% high and 2% for 50 bond lengths, and 1% high and 13% for 53 coordination numbers. No formation energy or thermal conductivity was compared.", "properties": {"density": {"bar": "met", "least_change_taken_as_resolved": "12%"}, "Young's modulus": {"bar": "missed, with an error in a change of 21% (23% among films), against a bar of 11% and 64% for predicting no change", "least_change_taken_as_resolved": "26%"}, "refractive index": {"bar": "missed, with an error in a change of 4.1% among films, against a bar of 3.5% and 19% for predicting no change", "least_change_taken_as_resolved": "7%"}, "dielectric constant κ": {"bar": "missed, with an error in a change of 37% (45% among films), against a bar of 15% and 90% for predicting no change", "least_change_taken_as_resolved": "57%"}, "Tauc gap": {"bar": "missed, with an error in a change of 23%, against a bar of 9% and 39% for predicting no change", "least_change_taken_as_resolved": "26%"}, "mean bond length": {"bar": "missed, with an error in a change of 2.7% among films, against a bar of 2% and 22% for predicting no change", "least_change_taken_as_resolved": "4%"}, "mean coordination number": {"bar": "missed, with an error in a change of 13% (15% among films), against a bar of 10% and 69% for predicting no change", "least_change_taken_as_resolved": "17%"}}}, "known_limit": "In the comparison with measurements, five of nine films with much La or Zr had a calculated κ of 1.6 to 1.8 times the measured one, though two of LaLuO₃ had a third too little. So a rise in κ that comes from adding either may not be real.", "atoms_in_the_cell": {"Hf": 9, "La": 20, "O": 66, "Si": 3, "Zr": 6}, "density_g_per_cm3": 6.659, "youngs_modulus_gpa": 89.152, "mean_coordination": 6.447, "mean_bond_length_angstrom": 2.314, "formation_energy_ev_per_atom": -3.687, "static_dielectric_constant": 22.461, "refractive_index": 2.057, "tauc_gap_ev": 5.131, "bulk_modulus_gpa": 89.947, "shear_modulus_gpa": 33.395, "electronic_dielectric_constant": 4.106, "hse06_gap_between_levels_at_gamma_ev": 4.729, "failures": [], "structure_from_the_learned_potential": {"cubic_cell_side_angstrom": 11.532, "positions_angstrom": {"Hf": [[4.184, 0.256, 1.43], [9.617, 10.839, 2.23], [0.984, 8.394, 7.134], [2.075, 5.557, 2.173], [4.517, 9.539, 6.76], [0.827, 3.332, 8.395], [1.077, 3.369, 5.253], [6.923, 2.87, 7.186], [4.658, 6.68, 10.485]], "La": [[10.588, 9.292, 9.96], [7.797, 4.725, 10.675], [11.085, 2.857, 1.234], [6.849, 5.832, 5.427], [6.288, 11.196, 4.226], [2.993, 10.215, 9.52], [9.775, 7.664, 1.526], [10.946, 11.456, 7.043], [9.318, 1.641, 9.824], [1.159, 6.331, 10.553], [9.155, 2.036, 4.71], [6.45, 9.567, 0.051], [10.157, 5.843, 7.545], [2.15, 11.424, 4.439], [3.564, 6.002, 7.04], [4.711, 2.802, 3.882], [0.776, 8.032, 4.016], [3.368, 3.103, 11.459], [8.739, 8.778, 5.163], [3.72, 1.84, 7.296]], "O": [[6.152, 7.061, 0.591], [0.609, 6.962, 1.682], [9.13, 10.039, 6.897], [4.288, 8.636, 10.789], [7.143, 4.289, 1.929], [2.394, 1.38, 1.46], [0.689, 10.047, 8.44], [6.529, 10.082, 6.287], [1.492, 8.616, 10.952], [5.254, 10.271, 8.489], [0.037, 1.649, 5.197], [8.532, 6.112, 3.514], [6.841, 2.366, 11.007], [9.619, 11.036, 9.121], [8.902, 0.96, 1.33], [4.629, 0.753, 10.814], [8.095, 1.133, 7.231], [8.029, 3.788, 5.758], [2.96, 7.364, 2.991], [11.319, 0.468, 2.567], [9.483, 3.589, 2.986], [7.711, 8.969, 9.242], [11.452, 4.74, 9.353], [4.079, 9.805, 4.755], [6.688, 8.814, 3.792], [6.214, 6.733, 9.153], [1.421, 4.392, 0.637], [5.198, 4.775, 11.224], [2.74, 2.194, 4.984], [2.246, 3.843, 6.916], [0.813, 9.837, 5.638], [3.026, 8.49, 7.794], [0.028, 1.134, 11.296], [2.803, 10.666, 0.306], [11.188, 1.792, 8.339], [8.747, 11.2, 4.061], [5.484, 6.167, 3.562], [10.205, 8.965, 3.3], [2.437, 2.58, 9.34], [8.404, 9.467, 1.169], [10.774, 7.618, 6.043], [9.468, 3.282, 11.335], [7.098, 0.111, 9.907], [9.276, 5.48, 1.112], [6.29, 11.509, 1.503], [1.854, 7.005, 5.924], [5.634, 2.061, 8.721], [3.189, 11.191, 6.848], [3.271, 6.559, 0.575], [11.273, 4.043, 6.605], [8.094, 3.695, 8.651], [5.471, 4.415, 6.644], [4.22, 0.535, 3.416], [1.132, 4.59, 3.665], [3.173, 5.935, 9.367], [4.986, 7.588, 5.887], [0.078, 7.405, 8.658], [5.009, 2.221, 1.531], [7.964, 7.146, 7.17], [10.901, 9.998, 0.713], [1.702, 9.822, 2.522], [5.606, 1.746, 5.903], [8.853, 6.687, 9.601], [4.542, 9.485, 1.92], [3.792, 4.457, 2.231], [7.011, 1.93, 3.517]], "Si": [[7.647, 7.422, 8.761], [8.641, 4.875, 2.478], [5.995, 1.293, 10.102]], "Zr": [[4.816, 8.188, 3.782], [7.505, 10.721, 7.987], [5.468, 5.506, 1.656], [0.922, 11.373, 0.991], [2.787, 8.65, 1.106], [7.107, 1.849, 1.517]]}}, "structure_relaxed_by_dft": {"cubic_cell_side_angstrom": 11.483, "positions_angstrom": {"Hf": [[4.216, 0.268, 1.397], [9.68, 10.724, 2.327], [0.956, 8.306, 7.118], [2.046, 5.51, 2.154], [4.529, 9.511, 6.733], [0.894, 3.32, 8.376], [1.078, 3.375, 5.235], [6.948, 2.842, 7.081], [4.573, 6.689, 10.425]], "La": [[10.489, 9.278, 9.897], [7.612, 4.69, 10.629], [10.945, 2.874, 1.269], [6.852, 5.81, 5.365], [6.302, 11.17, 4.17], [2.968, 10.217, 9.445], [9.7, 7.6, 1.48], [10.86, 11.37, 6.925], [9.4, 1.757, 9.639], [1.091, 6.27, 10.538], [9.101, 1.974, 4.552], [6.43, 9.543, 0.042], [10.041, 5.73, 7.566], [2.113, 11.396, 4.371], [3.593, 5.982, 7.022], [4.729, 2.807, 3.806], [0.783, 7.941, 4.002], [3.395, 3.09, 11.403], [8.71, 8.72, 5.179], [3.747, 1.851, 7.209]], "O": [[6.142, 7.072, 0.548], [0.588, 6.929, 1.646], [9.125, 9.853, 7.033], [4.247, 8.636, 10.738], [7.09, 4.337, 1.909], [2.412, 1.393, 1.424], [0.636, 9.97, 8.387], [6.544, 10.077, 6.26], [1.445, 8.57, 10.898], [5.27, 10.249, 8.471], [0.023, 1.672, 5.16], [8.501, 6.194, 3.362], [6.494, 2.472, 10.93], [9.542, 11.077, 9.121], [8.936, 1.03, 1.918], [4.547, 0.68, 10.68], [8.18, 1.137, 7.171], [8.075, 3.815, 5.718], [2.958, 7.316, 2.964], [11.404, 0.435, 2.617], [9.47, 3.681, 3.02], [7.654, 8.932, 9.247], [11.276, 4.511, 9.467], [4.059, 9.784, 4.745], [6.673, 8.761, 3.781], [6.125, 6.695, 9.08], [1.38, 4.344, 0.64], [5.156, 4.819, 11.166], [2.728, 2.212, 4.929], [2.289, 3.849, 6.88], [0.799, 9.757, 5.607], [3.022, 8.458, 7.759], [11.428, 1.232, 11.271], [2.774, 10.634, 0.295], [11.337, 1.698, 8.253], [8.825, 11.038, 4.234], [5.437, 6.133, 3.57], [10.184, 8.864, 3.287], [2.521, 2.569, 9.283], [8.421, 9.487, 1.173], [10.739, 7.501, 6.03], [8.882, 2.895, 0.143], [7.114, 0.182, 9.901], [9.3, 5.365, 0.994], [6.323, 0.034, 1.379], [1.879, 6.945, 5.9], [5.661, 1.992, 8.573], [3.18, 11.156, 6.867], [3.236, 6.543, 0.565], [11.279, 4.044, 6.658], [8.096, 3.699, 8.605], [5.472, 4.353, 6.535], [4.219, 0.517, 3.381], [1.091, 4.595, 3.656], [3.091, 5.89, 9.331], [4.998, 7.577, 5.878], [0.043, 7.29, 8.637], [5.007, 2.219, 1.524], [7.912, 7.094, 7.157], [10.872, 10.018, 0.688], [1.7, 9.783, 2.504], [5.689, 1.683, 5.825], [8.759, 6.642, 9.616], [4.542, 9.462, 1.908], [3.766, 4.451, 2.204], [6.958, 1.982, 3.437]], "Si": [[7.577, 7.385, 8.744], [8.607, 4.894, 2.402], [5.915, 1.28, 10.012]], "Zr": [[4.782, 8.179, 3.763], [7.491, 10.7, 7.99], [5.412, 5.558, 1.646], [0.936, 11.377, 0.964], [2.747, 8.63, 1.081], [7.202, 1.942, 1.397]]}}, "run_times": ["melt and quench on the learned potential PET-MAD-S 1.6, 6 runs (101 to 104 atoms): 4,981 to 7,476 s each on 4 vCPUs (Intel Xeon).", "r²SCAN+rVV10 relaxation in VASP, 6 runs (101 to 104 atoms): 451 to 1,642 s each on 16 vCPUs (AMD EPYC, Intel Xeon).", "r²SCAN response to a field in VASP, 4 runs (101 to 104 atoms): 3,038 to 4,367 s each on 16 vCPUs (AMD EPYC).", "r²SCAN+rVV10 force constants in VASP, 4 runs (101 to 104 atoms): 578 to 1,172 s each on 16 vCPUs (AMD EPYC, Intel Xeon).", "r²SCAN+rVV10 elastic constants in VASP, 6 runs (101 to 104 atoms): 1,343 to 3,008 s each on 16 vCPUs (AMD EPYC, Intel Xeon).", "HSE06 levels in VASP, 4 runs (101 to 104 atoms): 371 to 621 s each on 16 vCPUs (AMD EPYC, Intel Xeon).", "r²SCAN optical spectrum in VASP, 4 runs (101 to 104 atoms): 889 to 2,045 s each on 16 vCPUs (AMD EPYC, Intel Xeon)."]}